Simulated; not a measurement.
{"formula": "Zr2PdGa", "space_group": "P4/mmm", "property": "Bader charges", "method": {"name": "r²SCAN, with Bader's analysis of the density", "program": "our DFT code", "known_error": "In our tests on over 100 crystals, our DFT code's and VASP's mean charges of an element differed by 0.01 e in the median, and by about 0.3 e at most, in perchlorates, where our DFT code's match a calculation with all the electrons."}, "notes": ["A Bader charge is not an oxidation state: in a salt it's usually smaller, and in an alloy it also counts how the atoms share the space.", "Our own script averages the atoms' charges, and gives any maximum of the density on a bond between two like atoms of a non-metal or metalloid to those atoms.", "Electrons between the atoms, as in an electride, count as an atom's unless the density has a maximum there."], "structure": {"cell": {"a": 4.32, "c": 3.947}, "sites": [["Zr", "2e", 0, 0.5, 0.5], ["Pd", "1a", 0, 0, 0], ["Ga", "1c", 0.5, 0.5, 0]], "relaxed_in": "r²SCAN", "starting_structure": "a calculated one from the Alexandria database"}, "values": {"mean_charges_e": {"Zr": 1.17, "Pd": -1.4, "Ga": -0.94}, "mean_basin_volumes_Å3": {"Zr": 15.7, "Pd": 22.4, "Ga": 20.0}}, "ground_state": {"method": "r²SCAN", "program": "our DFT code", "energy_above_hull_meV_per_atom": 119, "magnetic_order": "none"}, "run_times": {"this_property": ["Our DFT code, r²SCAN single point with Bader charges (4 atoms, 2,816 k-points): 23 s on 4 vCPUs (Intel Xeon)."]}}